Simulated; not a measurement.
{"formula": "Sc2RuZnC", "space_group": "P4/mmm", "property": "plasma frequency and Fermi velocity", "method": {"name": "r²SCAN", "program": "The DFT code and BoltzTraP2 26.3.1", "known_error": "In our tests on 28 metals, its plasma frequencies missed the measured ones by 13% in the median and were mostly too high, most of all in the magnets Fe and FeSn, at 1.7 and 2.6 times the measured."}, "notes": ["BoltzTraP2 interpolated the bands from 237 irreducible k-points. The sums over the Fermi surface are at 300 K, without spin–orbit coupling. The plasma frequency is Drude's, unscreened. All electrons are taken to have one mean free path λ, which isn't calculated. Correlations that make electrons heavier are left out."], "structure": {"cell": {"a": 4.54, "c": 3.852}, "sites": [["Sc", "2e", 0, 0.5, 0.5], ["Ru", "1a", 0, 0, 0], ["Zn", "1c", 0.5, 0.5, 0], ["C", "1b", 0, 0, 0.5]], "relaxed_in": "r²SCAN", "starting_structure": "a calculated one from the Alexandria database"}, "values": {"plasma_frequency_eV": 3.41, "rms_fermi_velocity_1e5_m_per_s": 5.41, "resistivity_times_mean_free_path_1e-16_ohm_m2": 23.6, "lowest_plasma_frequency_eV": 3.34, "highest_plasma_frequency_eV": 3.45, "resistivity_times_mean_free_path_along_best_axis_1e-16_ohm_m2": 23.1, "resistivity_times_mean_free_path_along_worst_axis_1e-16_ohm_m2": 24.4}, "ground_state": {"method": "r²SCAN", "program": "dft", "energy_above_hull_meV_per_atom": 29, "magnetic_order": "none"}, "notes_on_the_results": {"notes": ["The plasma frequency is 3.45 eV in the ab plane and 3.34 along c, with a root mean square of 3.41. On their own k-mesh, these sums have 0.24 states per eV and atom at the Fermi level.", "The resistivity times λ is 23.1 × 10⁻¹⁶ Ω m² in the ab plane and 24.4 along c, with a harmonic mean of 23.6."]}, "run_times": {"this_property": ["r²SCAN single point with band energies, 3 runs (5 atoms, 504 k-points): from 8 s (bands at 100 k-points) to 11 s (bands at 320 k-points) on 4 vCPUs (AMD EPYC), summing to 29 s.", "BoltzTraP2, band interpolation and Boltzmann transport, 2 runs (5 atoms, 4 bands): 5 s (100 irreducible k-points) and 6 s (237 irreducible k-points) on 4 vCPUs (AMD EPYC).", "Together these used 2.7 vCPU-minutes."]}}